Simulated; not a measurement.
{"what": "Modifying a surface, as before an etch: added HF, on GaN(10-10), with one OH on each top Ga and one H on each top N", "coverage": "1 HF molecule in the cell, which is 1.0 per nm², or 1/6 for each (1×1) cell of the unreconstructed face", "series": "The coverage changes, through 1, 2, 4, 6 and 8 in the cell.", "method": "Plane-wave PAW DFT in our DFT code, with a smooth cutoff centred on 570 eV, a Γ-centred 2×2 mesh, a dipole correction, and Gaussian smearing of 0.02 eV, extrapolated to zero. Slabs and gases were relaxed in r²SCAN+rVV10. RPBE, rev-vdW-DF2 and HSE06 are single points on the r²SCAN+rVV10 structures and lattice, and of those only rev-vdW-DF2 has dispersion. The cell keeps the untreated lattice, so a modified layer can be strained. Energies have no zero-point, thermal or spin–orbit terms, and none is a barrier. Each slab's energy had a search for lower electronic states, spin-polarised ones included (a lighter one in HSE06). Each gas is the lowest of a few shapes, in each functional's own lowest spin, which needn't be the measured ground state.", "starting_surface": "Ga₄₈H₂₄N₄₈O₁₂, over 98.6 Å². The slab was cut from the bulk crystal, with 4 bilayers and the same ending on its back. That and the lowest 2 bilayers are held. The best arrangements from annealing with the learned potential PET-MAD-S were at most 0.01 eV lower in DFT.", "search": "Basin hopping with short anneals, on the learned potentials PET-MAD-XS and PET-MAD-S (1.6), which have no spin, tried 4,489 structures, with the added atoms on the surface, in its bonds and beneath it. The lowest structures at a neighbouring coverage (after a further search) and with other added elements were also tried here, first on a learned potential. The structure shown was missed by this coverage's own search, and found by a further search from a neighbouring coverage's lowest. The surface's own atoms could move, but none was added or lost. A structure didn't count if a molecule had come off (but for a hydride that hydrogen bonds hold), if two like added atoms had bonded, if one lay among the held atoms, or if it stood over 6 Å above the starting top. DFT calculated 23 of them and relaxed 21, with PET-MAD-S choosing the optimiser's steps. The lowest in this cell needn't be the real surface's form, nor one that it can reach.", "known_errors": "This surface's values haven't been checked against measurements. On elemental metals, r²SCAN+rVV10 overbound 14 measured adatoms by a mean 12% of their bonds (0.41 eV), and RPBE erred by 5%. Against nine measured enthalpies of reactions among main-group gases, the bare electronic energies were off by a mean 2% (0.16 eV) in r²SCAN+rVV10, 8% in RPBE, 5% in rev-vdW-DF2 and 2% in HSE06. Against four of tungsten's fluorides, which also lack spin–orbit coupling, r²SCAN+rVV10 overbound by a mean 7% (0.9 eV). Removal energies haven't been checked against measurements, and aren't etch rates. They can jump by several eV between coverages, with how well the hole heals. Of about 1,600 whose remaining atoms another calculation also reached, a fifth were over 10% lower with the rest in its lowest known form. RPBE's removal energies can be far below the others'. In one test each on Si, TiN and HfO₂, relaxing the slabs in RPBE at its own volume raised them by 1, 5 and 19% (up to 0.65 eV), which closed under a fifth of that difference. A second search, twice as hard and from another seed, ended over 0.05 eV a cell above or below the first in 3 of 78 plain overlayers, and in 33 of 76 rebuilt layers. Those 33 differed by a median 3% of the mean reaction energy (0.04 eV), and four by over 10%. On the same structures and one k-point, VASP differed from our DFT code by a mean 0.7% in both 173 reaction energies (0.01 eV) and 100 removal energies (0.03 eV). Lower structures can still have been missed. A rebuilt layer's shift of levels depends on the structure that its search ended in, which all the methods share. In 76 such layers a second search moved it by a mean 22% (0.24 eV) in r²SCAN+rVV10, and by up to 2 eV, with a change of sign. It moved 78 plain overlayers' shifts by a mean 4%, and seven of those by 0.05 to 0.5 eV.", "lowest_structure_in_r²SCAN+rVV10": "Back bonds broken in the cell: 6 (6 of them to the starting surface's bridging OH, NHₓ or F). Added atoms that lie beneath a neighbour, other than H on N, O or a halogen: 0. Still whole: 0 of the 1 HF. New bonds among the surface's own atoms: 1 Ga–N. Formed, and still on the surface: 1 NH₃.", "reaction_energies_eV (negative is downhill)": [{"reaction": "HF(g) → HF(surface, split or whole)", "mean_from_the_starting_surface": {"r²SCAN+rVV10": -1.3, "RPBE": -1.02, "rev-vdW-DF2": -1.16, "HSE06": -1.03}, "methods_on_its_sign": "they agree"}], "taking_off_an_atom": {"about": "The energy to take one atom of the surface into the gas, alone or with ligands from within 5 Å. PET-MAD-S ranked up to 12 unlike atoms that have enough within that reach, mostly with only their own and the nearest others, and DFT relaxed what the easiest of those left behind. That had no further search, so each value is an upper bound on its reaction's energy in this cell. A lone atom was taken from a modified site. Bonds and moves are net changes, since a like atom can drop into the hole. Only these products were tried.", "from_this_surface": [{"leaves_as": "NH₃(g)", "its_unpaired_electrons_in_r²SCAN+rVV10": 0, "energy_eV": {"r²SCAN+rVV10": 0.64, "RPBE": 0.15, "rev-vdW-DF2": 0.57, "HSE06": 0.38}, "methods_on_the_sign": "they agree", "its_ligands": "It had 3 of its 3 ligands already.", "atoms_tried": 6, "largest_move_of_the_rest_Å": 0.68}]}, "the_modified_layer": {"about": "All in r²SCAN+rVV10, as means over each group. For the surface's own atoms, two numbers are the values before and after the modification. Bonds are judged by distance. A back bond joins two of the starting surface's atoms, other than H and terminal groups, and counts as broken once it's 25% longer or another atom has gone into it. ICOHP (more negative for a stronger covalent bond, and not a bond energy) and the bond order ICOBI come from our DFT code's own, still provisional projection, and compare only between bonds of the same elements. Bader's charges are left out where their basins are in doubt. Löwdin's depend on the projection, and show only trends. The starting surface already has atoms like the added ones, so which count as added, here and in the structure, goes only by matching their places, and differs from the net change. That also counts any contact that has only slipped across our limit for a bond, with hardly a move.", "added_atoms": [{"atoms": "1 F, bonded to 1 Ga", "height_over_those_Å": 1.75, "Bader_charge_e": -0.76, "Löwdin_charge_e": -0.51, "F–Ga": {"length_Å": 1.78, "ICOHP_eV": -6.85, "ICOBI": 0.62}}, {"atoms": "1 H, bonded to 1 N", "height_over_those_Å": 0.98, "Bader_charge_e": 0.36, "Löwdin_charge_e": 0.33, "H–N": {"length_Å": 1.014, "ICOHP_eV": -8.8, "ICOBI": 0.9}}], "net_change_in_the_count_of_H_atoms, by_their_bonds_to_atoms_other_than_H": {"H on N": 3, "H on O": -2}, "lowest_and_highest_added_atom_over_the_starting_top_Å": [-0.47, 1.42], "mean_distance_to_the_nearest_like_added_atom_Å": {"H": 10.35, "F": 10.35}, "the_surface's_atoms": [{"atoms": "1 Ga, bonded to 1 F of the added atoms", "rise_Å": -0.06, "Bader_charge_e": [1.75, 1.84], "change_of_Löwdin_charge_e": 0.12, "back_bonds_an_atom": {"before": 3.0, "kept": 2.0, "broken": 1.0}, "kept_back_bonds": {"to": "N", "length_Å": [1.943, 1.92], "ICOHP_eV": [-5.53, -5.84], "ICOBI": [0.648, 0.681]}}, {"atoms": "1 lifted N, bonded to 1 H of the added atoms", "rise_Å": 2.66, "Bader_charge_e": [-1.51, -1.14], "change_of_Löwdin_charge_e": 0.02, "back_bonds_an_atom": {"before": 3.0, "kept": 0.0, "broken": 3.0}}], "broken_back_bonds_in_the_cell": 6, "held_by_hydrogen_bonds_alone": {"NH₃": 1}}, "levels_eV": {"about": "The edges are the highest filled and lowest empty levels on the mesh, from the vacuum over the top face. The whole slab's are often states of its untreated back, so the upper half's take only levels with a third or more of their weight above about the starting slab's middle, and can jump by 1 eV or more as a level crosses that share. They are a thin slab's, which may be surface states, and aren't the bulk's ionisation energy or electron affinity.", "edges": {"r²SCAN+rVV10": {"before": {"whole_slab": [-6.52, -3.6], "upper_half": [-6.52, -3.6]}, "after": {"whole_slab": [-6.4, -3.71], "upper_half": [-6.4, -3.71]}}, "HSE06": {"before": {"whole_slab": [-7.1, -3.27], "upper_half": [-7.1, -3.27]}, "after": {"whole_slab": [-7.09, -3.4], "upper_half": [-7.09, -3.4]}}}, "rise_of_the_vacuum_level_over_the_held_atoms'_potential": {"r²SCAN+rVV10": 0.08, "RPBE": 0.07, "rev-vdW-DF2": 0.07, "HSE06": 0.09}}, "other_structures": {"others_that_r²SCAN+rVV10_relaxed_to_within_0.01_to_0.2_eV_a_cell": 3, "some_with_other_sites_or_bonds (which needn't be the next lowest)": [{"r²SCAN+rVV10_energy_above_this_one_eV_a_cell": 0.32, "added_atoms": "1 F bonded to 1 Ga; 1 H bonded to 1 O. Broken bonds of the surface's own: 0."}, {"r²SCAN+rVV10_energy_above_this_one_eV_a_cell": 0.43, "added_atoms": "1 F bonded to 1 H; 1 H bonded to 1 F. Broken bonds of the surface's own: 0."}, {"r²SCAN+rVV10_energy_above_this_one_eV_a_cell": 1.13, "added_atoms": "1 F bonded to 1 Ga; 1 H bonded to 1 N. Broken bonds of the surface's own: 1."}]}, "structure": {"about": "Relaxed in r²SCAN+rVV10, in Cartesian Å, and without its 90 deepest atoms.", "cell": [[10.845, 0.0, 0.0], [-4.937, 9.095, 0.0], [0.0, 0.0, 33.0]], "added": ["H 3.30 7.63 16.94", "F 0.53 8.76 15.05"], "others": ["N 3.06 7.53 15.96", "H 2.07 7.76 15.87", "H 3.14 6.53 15.75", "H -1.34 7.35 15.70", "H -2.73 6.46 15.60", "H 2.63 3.81 15.55", "H -0.12 2.04 15.47", "H 5.31 5.03 15.43", "H 8.49 0.27 15.42", "O 3.27 4.39 15.12", "N -1.90 6.77 15.09", "O 8.79 1.13 15.09", "O 6.11 5.40 15.04", "O 0.66 2.42 15.03", "H 4.62 7.99 14.26", "H 7.10 3.54 14.24", "H 1.56 0.55 14.24", "H -0.94 5.11 14.22", "Ga -2.29 7.53 13.44", "Ga 8.25 1.49 13.40", "Ga 0.18 3.00 13.38", "Ga 5.77 6.01 13.36", "Ga 2.96 4.54 13.35", "N 1.74 0.17 13.30", "Ga 5.41 0.00 13.30", "N 7.29 3.19 13.30", "N -0.73 4.71 13.29", "N 4.83 7.73 13.29", "O 4.52 1.67 13.12", "O 2.04 6.22 13.11", "N 7.13 0.19 12.46", "Ga 0.00 0.01 12.44", "N -3.39 6.26 12.43", "N 1.88 3.23 12.43", "N -0.61 7.77 12.43", "Ga -2.47 4.56 12.43", "N 4.64 4.73 12.41", "N -0.92 1.71 12.41", "Ga 3.12 7.59 12.41", "Ga 5.58 3.06 12.40", "Ga 2.77 1.53 12.40", "Ga 0.30 6.07 12.40"]}, "run_times": ["r²SCAN+rVV10 relaxation of the starting surface in our DFT code, with other functionals' single points (132 atoms): 1,837 s on 16 vCPUs (Intel Xeon).", "r²SCAN+rVV10 relaxations of a gas in our DFT code, with other functionals' single points, 2 runs (2 to 4 atoms): 56 to 1,851 s each on 8 vCPUs (AMD EPYC).", "relaxations with the treatment undone, on the learned potential PET-MAD-S (1.6): 82 s on 16 vCPUs (AMD EPYC 9755).", "HSE06 single points in our DFT code, from r²SCAN+rVV10's states, 2 runs (132 to 134 atoms): 40 to 69 s each on one H100.", "basin hopping on the learned potentials PET-MAD-XS and PET-MAD-S (1.6), 4 runs (134 atoms): 1,265 to 2,236 s each on 16 vCPUs (AMD EPYC, Intel Xeon).", "r²SCAN+rVV10 relaxations of a coverage's candidates in our DFT code, with other functionals' single points, 3 runs (134 atoms): 1,054 to 2,412 s each on 16 vCPUs (AMD EPYC, AMD EPYC 9755).", "relaxations with a learned potential, and not DFT, 4 runs (134 atoms): 1 to 8 s each on one shared H100.", "r²SCAN+rVV10 relaxations of the surfaces that products leave behind, in our DFT code, with other functionals' single points (130 atoms): 1,392 s on 16 vCPUs (Intel Xeon)."]}